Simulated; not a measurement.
{"formula": "CaY2Te4", "space_group": "Imma", "property": "electric field gradients and quadrupole couplings", "method": {"name": "r²SCAN+rVV10", "program": "dft", "known_error": "In our tests on 74 crystals, 83 quadrupole couplings of various elements lay typically 10% from the measured ones, and within 25% four times in five, though small ones can be far off."}, "notes": ["The gradients are for atoms at rest. Vzz is the tensor's principal value of largest size. A coupling is the size of eQVzz/h, for the isotope's tabulated quadrupole moment Q (Stone, IAEA, INDC(NDS)-0833, 2021). A site's number counts its element's sites in the structure's order.", "Spin–orbit coupling is left out, which can move the gradients at and beside Te. In our tests it moved some heavy elements' by next to nothing, and Bi's in Bi₂Se₃ by over half.", "The remaining notes are on the crystal's structure and ground state.", "Without spin–orbit coupling, a narrow gap in r²SCAN+rVV10 of a compound of Sb, Te, Hg or Tl can be too wide as well as too narrow.", "With spin–orbit coupling a gap in r²SCAN+rVV10 is usually too narrow, so it needn't be nearer the real one than the gap without."], "values": {"sites": {"Ca": {"Vzz_1e21_V_per_m2": -1.09, "asymmetry": 0.03, "Vzz_axis": "towards a neighbouring Te", "isotope": "43Ca", "quadrupole_coupling_size_MHz": 1.08, "highest_NQR_line_MHz": 0.231}, "Y1": {"Vzz_1e21_V_per_m2": -3.28, "asymmetry": 0.07}, "Y2": {"Vzz_1e21_V_per_m2": 1.94, "asymmetry": 0.06}, "Te1": {"Vzz_1e21_V_per_m2": 3.85, "asymmetry": 0.69}, "Te2": {"Vzz_1e21_V_per_m2": -6.11, "asymmetry": 0.27}}}, "structure": {"cell": {"a": 8.799, "b": 8.852, "c": 12.258}, "sites": [["Ca", "4a", 0, 0, 0], ["Y", "4b", 0, 0, 0.5], ["Y", "4c", 0.25, 0.25, 0.25], ["Te", "8h", 0, 0.0053, 0.2528], ["Te", "8i", 0.2445, 0.25, 0.5039]], "relaxed_in": "r²SCAN+rVV10", "starting_structure": "a calculated one from the Alexandria database"}, "ground_state": {"method": "r²SCAN+rVV10", "program": "dft", "energy_above_hull_meV_per_atom": 14, "magnetic_order": "none"}, "notes_on_the_results": {"notes": ["Among the atoms of Ca, Vzz lies along 2 different directions."]}, "run_times": {"this_property": ["r²SCAN+rVV10 single point with electric field gradients (14 atoms, 72 k-points): 32 s on 4 vCPUs (AMD EPYC)."]}}